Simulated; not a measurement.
{"material": "amorphous SiO₂/largely crystalline HfO₂ with an oxide layer of 50% Ba and 50% La, at 3.6×10¹⁴ cations/cm²", "family": "thinner and thicker dipole layers between amorphous silica and largely crystalline hafnia", "design": {"dopant": "La", "codopant": "Ba", "share": 50, "cations": 4}, "added_cations_1e14_per_cm2": {"Ba": 1.81, "La": 1.81}, "method": "Learned potentials made this structure. NEP89 quenched the two films, and PET-MAD relaxed them, and then, with every mass set to 25 u, melted the middle of the stack at 5000 K, held it at 3200 K for 4.5 ps, cooled it to 1400 K in 9 ps and then to 100 K, and relaxed it. r²SCAN at 500 eV (PAW, Γ point, dipole correction) then relaxed it for up to 12 steps, towards 0.12 eV/Å. Atoms tagged 0 stayed where the potentials put them, and those tagged 2 moved as one body. The undoped stacks' and crystalline oxides' values were calculated beforehand in the DFT code, with the same PAW files. A threshold shift is the vacuum step of a blank, which is the same stack with a layer of HfO₂, less this stack's. The blank's layer has as many cations as this one. What HSE06 adds to the blank is taken from a blank with eight. No cell was tested for whether bonds still join the silica to the hafnia.", "check_against_measurements": "At this dose the method failed its check. With La, Al and Y, mean shifts from the blank were 0.165 V off, where predicting no shift gives 0.166, though the three came out in the measured order. From the stack with no layer, which wasn't the check's zero, they were 0.05 V off. The measured values were interpolated or scaled from other doses, and the other elements and quantities are unchecked at this one. No measured shift was compared for Ba. Measured with La alone, in other stacks: −55 mV for each 10¹⁴/cm² (Suarez-Segovia et al., IEEE Electron Device Letters), and −0.35 V from a cap of unknown dose (Sato et al., VLSI Symposium 2008).", "limits": "There is no silicon channel, gate metal or fixed charge, and the layer was put at the interface by hand. The potentials have no explicit long-range electrostatics. PET-MAD's energies favour large dipoles more than r²SCAN's do, so it probably exaggerates differences between layers. The slab's free faces can set its gap. The melt's height is fixed by an assumed volume for each oxide, which the added thickness mostly repeats.", "note": "This is one small glass. Its step scatters from glass to glass by 0.6 to 1.2 V, depending on the layer, so only the mean of many is a prediction. A state's shares are as the DFT code divides it among the atoms, and another division would give other shares.", "zero_of_the_shifts": "The blank only adds HfO₂ to HfO₂, which should shift nothing, yet its vacuum step lies 0.21 ± 0.05 V from that of the stack with no layer, for an unknown cause. So the zero of these shifts is unsure by about that much, and those from the blank were mostly more negative than the measured ones.", "threshold_shift_of_all_cells_V": {"mean": -0.642, "standard_error": 0.069, "cells": 128, "mean_from_the_stack_with_no_layer": -0.429}, "r2SCAN": {"vacuum_step_hafnia_less_silica_eV": 0.398, "slab_gap_eV": 2.836, "highest_filled_state_shares": {"O": 0.95, "Si": 0.0, "Hf": 0.05, "Ba": 0.0, "La": 0.0}, "lowest_empty_state_shares": {"O": 0.54, "Si": 0.46, "Hf": 0.0, "Ba": 0.0, "La": 0.0}, "threshold_shift_V": -2.1, "largest_force_left_eV_per_angstrom": 0.651, "dopants": {"Ba": {"effective_coordination_number": 4.89, "oxygen_bond_angstrom": 2.639, "share_of_its_oxygens_on_Si": 0.55, "share_of_its_oxygens_on_Hf": 0.82}, "La": {"effective_coordination_number": 4.88, "oxygen_bond_angstrom": 2.374, "share_of_its_oxygens_on_Si": 0.12, "share_of_its_oxygens_on_Hf": 1.0}}, "Si_O_Si_bridges": 41, "oxygens_on_one_Si": 13, "O_O_bonds": 0}, "structure_from_the_learned_potentials": {"cell_angstrom": [10.5, 10.5, 28.0], "elements": "O Si Si O O Si Si O O Si O O Si O O O O O Si O O O O O O O O O Si O O Si O O O Si Si O O O Si O O O Si O O Si O O Si Si Si O Si O O O O Si O O Si Si Si O Si Si O O O O O O Hf O Hf Hf O O O O Hf Hf O Hf O O O O O O Hf Hf O O Hf Hf O O Hf O O Hf Hf O O O O Hf Hf O O Hf O O Hf O O O O O Hf O O Hf O Hf O Hf O O O O Hf O O O Hf O O O O Hf Ba O O La O O Ba La O", "tags": "011101000001011010001111010101010000000011110111101000111001010111011001112211222121221112221211221122122221111211211122121212111222221211221121111111111", "positions_angstrom": [[0.079, 10.281, 7.617], [4.7, 5.034, 15.038], [5.842, 6.022, 9.927], [1.062, 3.864, 9.799], [1.404, 2.57, 7.414], [6.722, 3.325, 9.067], [5.028, 10.358, 6.982], [2.867, 2.865, 5.303], [10.083, 4.404, 7.637], [9.795, 4.608, 6.026], [2.537, 8.238, 8.386], [7.829, 2.508, 9.864], [1.362, 2.436, 5.792], [8.552, 7.245, 10.692], [5.456, 0.873, 10.938], [9.0, 10.304, 5.458], [6.462, 7.329, 9.112], [5.268, 10.115, 8.561], [1.043, 3.939, 8.213], [8.203, 4.44, 5.674], [8.682, 9.09, 8.965], [5.882, 6.334, 11.509], [9.757, 3.157, 11.497], [0.633, 8.054, 10.332], [4.459, 1.349, 6.678], [0.246, 10.188, 14.036], [0.972, 0.906, 5.402], [3.924, 9.338, 10.886], [0.024, 10.211, 5.98], [1.599, 3.835, 12.478], [4.045, 9.175, 6.449], [4.637, 2.29, 10.939], [6.815, 3.069, 7.458], [0.403, 8.743, 5.459], [2.076, 5.134, 7.819], [9.358, 0.05, 8.67], [3.682, 5.298, 8.04], [0.218, 3.483, 5.265], [10.279, 6.094, 5.576], [7.656, 1.917, 5.339], [3.573, 9.476, 12.52], [10.097, 8.176, 12.542], [3.86, 3.677, 14.701], [3.053, 2.127, 11.013], [0.621, 7.326, 6.199], [4.289, 5.603, 9.526], [4.929, 2.899, 12.429], [5.273, 9.974, 10.196], [6.657, 9.25, 10.69], [2.228, 7.192, 5.988], [10.034, 7.195, 11.292], [4.264, 2.882, 6.149], [7.805, 0.562, 6.203], [8.265, 0.832, 7.749], [8.849, 1.899, 10.984], [5.239, 2.966, 9.608], [6.876, 4.893, 9.41], [6.435, 10.212, 6.199], [4.238, 3.925, 7.407], [0.759, 8.718, 13.564], [4.31, 6.599, 7.287], [0.074, 5.704, 11.404], [3.308, 7.849, 6.997], [0.534, 4.111, 11.324], [1.06, 8.134, 8.86], [9.766, 0.858, 9.983], [7.058, 3.302, 5.887], [7.593, 8.241, 9.84], [2.215, 8.626, 12.875], [5.545, 3.432, 5.27], [0.199, 7.421, 7.783], [4.095, 6.316, 14.221], [9.952, 1.877, 16.746], [8.007, 7.856, 16.434], [4.194, 3.758, 21.209], [0.313, 3.761, 22.684], [8.919, 8.789, 15.047], [5.354, 8.887, 18.506], [5.61, 5.513, 20.726], [3.08, 5.508, 20.921], [2.754, 0.256, 22.732], [4.604, 1.977, 16.861], [6.858, 2.007, 22.31], [5.275, 5.571, 18.542], [8.332, 5.508, 20.921], [6.859, 9.006, 22.31], [7.343, 2.187, 17.601], [6.953, 5.08, 17.613], [9.76, 3.822, 19.126], [8.004, 7.256, 22.733], [5.563, 3.761, 22.681], [5.607, 2.011, 20.724], [5.916, 7.016, 13.363], [1.609, 9.005, 22.311], [0.45, 7.794, 14.842], [1.886, 1.397, 17.578], [1.609, 5.507, 22.312], [4.196, 7.258, 21.21], [1.977, 2.111, 14.993], [6.252, 5.241, 14.589], [1.609, 2.007, 22.309], [0.313, 0.26, 22.683], [4.255, 5.164, 16.642], [9.446, 3.758, 21.21], [9.445, 7.259, 21.21], [0.312, 7.262, 22.686], [0.358, 2.011, 20.726], [9.717, 5.499, 17.025], [9.759, 0.47, 19.038], [0.917, 0.556, 15.805], [8.206, 6.637, 17.876], [3.081, 9.007, 20.921], [9.734, 7.209, 19.096], [0.516, 5.5, 18.5], [8.004, 0.256, 22.732], [1.675, 3.906, 17.934], [2.989, 2.524, 13.078], [4.654, 3.688, 19.053], [2.754, 7.254, 22.734], [3.08, 2.009, 20.92], [10.024, 9.698, 16.75], [8.331, 9.008, 20.921], [2.983, 2.961, 16.593], [2.755, 3.757, 22.735], [4.137, 7.222, 19.108], [9.445, 0.258, 21.208], [7.992, 0.034, 15.431], [5.609, 1.762, 18.538], [8.211, 1.192, 12.217], [4.194, 0.258, 21.209], [5.562, 0.262, 22.682], [0.36, 5.512, 20.727], [8.331, 2.009, 20.92], [5.562, 7.261, 22.685], [8.403, 0.471, 17.375], [0.359, 9.011, 20.726], [2.139, 9.637, 16.333], [4.345, 0.173, 19.096], [6.86, 5.507, 22.311], [5.61, 9.011, 20.727], [6.79, 10.336, 18.356], [6.622, 7.298, 18.876], [8.005, 3.757, 22.734], [0.343, 2.236, 18.578], [6.311, 0.559, 13.583], [7.504, 8.095, 13.772], [1.667, 6.972, 17.822], [2.937, 7.565, 15.906], [4.814, 8.734, 13.249], [4.84, 8.419, 16.7], [8.265, 3.776, 15.82], [1.049, 9.06, 18.477], [3.433, 0.463, 13.128]]}, "structure_after_r2SCAN": {"cell_angstrom": [10.5, 10.5, 28.0], "elements": "O Si Si O O Si Si O O Si O O Si O O O O O Si O O O O O O O O O Si O O Si O O O Si Si O O O Si O O O Si O O Si O O Si Si Si O Si O O O O Si O O Si Si Si O Si Si O O O O O O Hf O Hf Hf O O O O Hf Hf O Hf O O O O O O Hf Hf O O Hf Hf O O Hf O O Hf Hf O O O O Hf Hf O O Hf O O Hf O O O O O Hf O O Hf O Hf O Hf O O O O Hf O O O Hf O O O O Hf Ba O O La O O Ba La O", "tags": "011101000001011010001111010101010000000011110111101000111001010111011001112211222121221112221211221122122221111211211122121212111222221211221121111111111", "positions_angstrom": [[0.079, 10.281, 7.617], [4.792, 4.821, 14.943], [5.868, 5.989, 9.886], [0.999, 3.943, 9.81], [1.404, 2.57, 7.414], [6.738, 3.265, 9.077], [5.028, 10.358, 6.982], [2.867, 2.865, 5.303], [10.083, 4.404, 7.637], [9.795, 4.608, 6.026], [2.537, 8.238, 8.386], [7.864, 2.488, 9.887], [1.362, 2.436, 5.792], [8.628, 7.13, 10.555], [5.504, 0.788, 10.938], [9.0, 10.304, 5.458], [6.503, 7.268, 9.042], [5.268, 10.115, 8.561], [1.043, 3.939, 8.213], [8.203, 4.44, 5.674], [8.693, 9.063, 8.904], [5.936, 6.284, 11.456], [9.837, 2.927, 11.55], [0.853, 7.353, 10.366], [4.459, 1.349, 6.678], [0.395, 10.1, 13.9], [0.972, 0.906, 5.402], [4.011, 9.206, 10.846], [0.024, 10.211, 5.98], [1.657, 3.736, 12.467], [4.045, 9.175, 6.449], [4.652, 2.181, 10.895], [6.815, 3.069, 7.458], [0.403, 8.743, 5.459], [2.076, 5.134, 7.819], [9.358, 0.05, 8.67], [3.682, 5.298, 8.04], [0.218, 3.483, 5.265], [10.279, 6.094, 5.576], [7.656, 1.917, 5.339], [3.661, 9.323, 12.477], [10.166, 8.206, 12.325], [4.002, 3.433, 14.633], [3.07, 1.996, 10.952], [0.621, 7.326, 6.199], [4.296, 5.583, 9.516], [4.94, 2.824, 12.358], [5.338, 9.899, 10.186], [6.725, 9.166, 10.64], [2.228, 7.192, 5.988], [10.019, 6.972, 11.327], [4.264, 2.882, 6.149], [7.805, 0.562, 6.203], [8.265, 0.832, 7.749], [8.82, 1.784, 11.021], [5.253, 2.859, 9.559], [6.873, 4.834, 9.394], [6.435, 10.212, 6.199], [4.238, 3.925, 7.407], [0.83, 8.622, 13.415], [4.31, 6.599, 7.287], [-0.169, 5.463, 11.707], [3.308, 7.849, 6.997], [0.513, 3.987, 11.391], [1.196, 7.693, 8.922], [9.74, 0.775, 10.024], [7.058, 3.302, 5.887], [7.651, 8.168, 9.774], [2.301, 8.463, 12.771], [5.545, 3.432, 5.27], [0.199, 7.421, 7.783], [4.152, 6.076, 14.111], [10.079, 1.67, 16.642], [8.129, 7.678, 16.346], [4.308, 3.507, 21.078], [0.426, 3.51, 22.553], [9.004, 8.6, 14.938], [5.49, 8.64, 18.382], [5.724, 5.262, 20.596], [3.194, 5.257, 20.79], [2.868, 0.006, 22.601], [4.741, 1.697, 16.716], [6.972, 1.756, 22.179], [5.394, 5.326, 18.431], [8.445, 5.258, 20.791], [6.973, 8.756, 22.179], [7.456, 1.96, 17.47], [7.043, 4.85, 17.451], [9.866, 3.586, 18.992], [8.117, 7.006, 22.603], [5.677, 3.51, 22.551], [5.721, 1.76, 20.593], [5.987, 6.858, 13.331], [1.723, 8.755, 22.18], [0.47, 7.63, 14.625], [2.019, 1.17, 17.476], [1.723, 5.256, 22.181], [4.31, 7.008, 21.08], [2.073, 1.968, 14.921], [6.338, 5.055, 14.492], [1.723, 1.756, 22.179], [0.427, 0.01, 22.552], [4.342, 4.943, 16.537], [9.56, 3.507, 21.079], [9.559, 7.009, 21.079], [0.426, 7.012, 22.555], [0.472, 1.761, 20.595], [9.825, 5.262, 16.889], [9.872, 0.232, 18.91], [1.042, 0.376, 15.706], [8.304, 6.394, 17.737], [3.195, 8.756, 20.791], [9.833, 6.957, 18.961], [0.615, 5.272, 18.379], [8.118, 0.006, 22.601], [1.785, 3.684, 17.835], [3.024, 2.383, 13.04], [4.74, 3.422, 18.888], [2.868, 7.004, 22.603], [3.194, 1.759, 20.79], [10.147, 9.505, 16.596], [8.444, 8.758, 20.791], [3.139, 2.746, 16.549], [2.869, 3.506, 22.604], [4.258, 6.98, 18.966], [9.558, 0.008, 21.078], [8.086, -0.158, 15.31], [5.731, 1.504, 18.414], [8.12, 1.098, 12.227], [4.308, 0.008, 21.078], [5.676, 0.012, 22.552], [0.474, 5.262, 20.596], [8.445, 1.758, 20.789], [5.676, 7.01, 22.554], [8.526, 0.261, 17.264], [0.473, 8.76, 20.595], [2.249, 9.428, 16.172], [4.471, -0.082, 18.959], [6.973, 5.256, 22.18], [5.723, 8.76, 20.596], [6.918, 10.098, 18.225], [6.749, 7.048, 18.765], [8.119, 3.506, 22.603], [0.473, 2.022, 18.471], [6.252, 0.52, 13.707], [7.651, 7.798, 13.661], [1.756, 6.748, 17.677], [3.045, 7.361, 15.802], [4.896, 8.592, 13.232], [4.992, 8.176, 16.558], [8.404, 3.556, 15.676], [1.129, 8.836, 18.359], [3.498, 0.318, 13.061]]}, "run_times": ["melt and quench of 2 cells with the learned potential PET-MAD, 64 runs (153 atoms): 1,863 to 4,908 s each on 4 vCPUs (AMD EPYC, Intel Xeon).", "r²SCAN relaxation, 128 runs (153 atoms): 119 to 816 s each on 16 vCPUs (AMD EPYC, Intel Xeon).", "HSE06 single point, 4 runs (153 atoms): 329 to 444 s each on 16 vCPUs (AMD EPYC)."]}